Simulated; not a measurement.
{"formula": "Ca2FePdO6", "space_group": "P2_1/c", "property": "altermagnetism and spin splitting", "method": {"name": "r²SCAN+U (U = 2.5 eV on Fe)", "program": "dft", "known_error": "Its classing of a given order agreed with a second analysis for all 137 antiferromagnets in our tests, so it is as sure as the calculated order and structure."}, "notes": ["In the calculated order, spins are opposed in all of the Fe–Fe pairs at 5.37 Å and in none at 5.41 Å. The real crystal's pattern can be another.", "The remaining notes are on the crystal's structure and ground state.", "r²SCAN+U can choose the wrong magnetic order, or give one to a crystal that really has none."], "caution": "The crystal's structure or ground state is in some doubt; see the notes after the results.", "structure": {"cell": {"a": 5.371, "b": 5.525, "c": 9.199, "beta": 125.04}, "sites": [["Ca", "4e", 0.2646, 0.0575, 0.7508], ["Fe", "2a", 0, 0, 0], ["Pd", "2d", 0.5, 0, 0.5], ["O", "4e", 0.1532, 0.0265, 0.2451], ["O", "4e", 0.2443, 0.7057, 0.0467], ["O", "4e", 0.343, 0.1997, 0.0448]], "relaxed_in": "r²SCAN+U (U = 2.5 eV on Fe)", "starting_structure": "a calculated one from the Alexandria database"}, "values": {"is_altermagnet": false, "largest_spin_moment_within_a_sphere_μB": 3.57, "best_other_order_less_best_altermagnet_meV_per_magnetic_atom": -19}, "ground_state": {"method": "r²SCAN+U", "program": "dft", "energy_above_hull_meV_per_atom": 42, "magnetic_order": "antiferromagnetic"}, "notes_on_the_results": {"notes": ["It isn't an altermagnet, since a translation takes one spin's atoms to the other's, which makes the two spins' bands the same at every k-point. Of the orders that were searched, the best altermagnet lies 19 meV per Fe higher. That compares the best order of each sort on the structure and k-points of the search's rougher runs, and so leaves out what each gains by relaxing.", "The remaining notes are on the crystal's structure and ground state.", "The crystal comes out as a metal with its U, which suits insulators: a U favours moments, and an order of charges or orbitals that would open a gap can be missed."]}}